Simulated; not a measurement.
{"series": "Crystals in I4/mmm with 2 Ge, 2 Pd and 1 X in the primitive cell: Hall coefficients", "what_changes": "the element X, and at times its site or the structure's type", "about": "These values are gathered from the members' own records, and the series may have further members that aren't given here. A pair of members is compared in the methods that have both. The methods disagree on it if two put it in opposite orders, each by more than any stated margin, and it's otherwise too close to tell if one is within that margin. Signs are counted likewise. A percentage is null where the mean size is within the margin. Agreement between methods doesn't show that they're right.", "quantities": [{"quantity": "the mean weak-field Hall coefficient at 295 K, for equal mean free paths, in 1e-10 m³/C", "methods_and_checks": ["Plane-wave PAW DFT, on perfect crystals at zero pressure, some of which may really be disordered, or stable only at another pressure or temperature. The main method is r²SCAN. Every method takes the main one's 0 K lattice. The transport is semiclassical, and the scattering isn't calculated: all states are assumed to have equal paths. The mean is a third of the Hall tensor's trace, and is negative for electrons. Our Hall coefficients missed their lab check, which was fixed beforehand for equal paths. In 15 nonmagnetic compounds at room temperature, two of them silicides and none an aluminide, the main method's differed from the measured ones by a median 59%, with one sign wrong, and 5 of 14 elements' signs were wrong too. For equal times the compounds' differed by 57%, with no sign wrong. With the phonons' own scattering they differed by 39%, with no sign wrong, in the 14 that gave a value. Most of the measurements are of films or were read off figures, and three doubtful ones were left out. Other studies of three of our worst misses, which we looked for only afterwards, differ from those used by up to tenfold and lie nearer to ours, so these figures may overstate our errors up to twofold."], "members": [{"member": "CaPd2Ge2 (I4/mmm)", "note": "In HSE06 the program warned of a possible lower state, with a gap or unpaired spins, though true metals can get that warning too. None was searched for. In r²SCAN its bands' parts of the mean Hall coefficient for equal paths nearly cancel, so unequal scattering could change even its sign.", "r²SCAN": 0.593, "PBEsol": 0.581, "LAK": 0.621, "HSE06": 0.605, "r²SCAN with spin–orbit coupling": 0.571}, {"member": "SrPd2Ge2 (I4/mmm)", "note": "In HSE06 the program warned of a possible lower state, with a gap or unpaired spins, though true metals can get that warning too. None was searched for. In r²SCAN its bands' parts of the mean Hall coefficient for equal paths nearly cancel, so unequal scattering could change even its sign.", "r²SCAN": 0.387, "PBEsol": 0.402, "LAK": 0.416, "HSE06": 0.421, "r²SCAN with spin–orbit coupling": 0.361}, {"member": "LaPd2Ge2 (I4/mmm)", "r²SCAN": 0.747, "PBEsol": 0.631, "LAK": 0.816, "HSE06": 0.859, "r²SCAN with spin–orbit coupling": 0.754}], "agreement": {"margin": 0.05, "all methods": {"on_each_member's_sign": {"agree": 3, "disagree": 0}, "on_each_pair's_order": {"agree": 2, "disagree": 0, "too_close_to_tell": 1}}, "PBEsol against r²SCAN": {"on_each_member's_sign": {"agree": 3, "disagree": 0}, "on_each_pair's_order": {"agree": 2, "disagree": 0, "too_close_to_tell": 1}, "mean_difference": -0.0377, "mean_absolute_difference_as_percent_of_the_mean_size": 8.3, "mean_absolute_difference_in_changes_between_members_as_percent_of_their_mean_size": 36.4}, "LAK against r²SCAN": {"on_each_member's_sign": {"agree": 3, "disagree": 0}, "on_each_pair's_order": {"agree": 3, "disagree": 0}, "mean_difference": 0.042, "mean_absolute_difference_as_percent_of_the_mean_size": 7.3, "mean_absolute_difference_in_changes_between_members_as_percent_of_their_mean_size": 11.4}, "HSE06 against r²SCAN": {"on_each_member's_sign": {"agree": 3, "disagree": 0}, "on_each_pair's_order": {"agree": 3, "disagree": 0}, "mean_difference": 0.0527, "mean_absolute_difference_as_percent_of_the_mean_size": 9.1, "mean_absolute_difference_in_changes_between_members_as_percent_of_their_mean_size": 27.8}, "r²SCAN with spin–orbit coupling against r²SCAN": {"on_each_member's_sign": {"agree": 3, "disagree": 0}, "on_each_pair's_order": {"agree": 3, "disagree": 0}, "mean_difference": -0.0137, "mean_absolute_difference_as_percent_of_the_mean_size": 3.2, "mean_absolute_difference_in_changes_between_members_as_percent_of_their_mean_size": 9.2}}}, {"quantity": "the mean weak-field Hall coefficient at 295 K, for equal relaxation times, in 1e-10 m³/C", "methods_and_checks": ["Plane-wave PAW DFT, on perfect crystals at zero pressure, some of which may really be disordered, or stable only at another pressure or temperature. The main method is r²SCAN. Every method takes the main one's 0 K lattice. The transport is semiclassical, and the scattering isn't calculated: all states are assumed to have equal times. The mean is a third of the Hall tensor's trace, and is negative for electrons. Our Hall coefficients missed their lab check, which was fixed beforehand for equal paths. In 15 nonmagnetic compounds at room temperature, two of them silicides and none an aluminide, the main method's differed from the measured ones by a median 59%, with one sign wrong, and 5 of 14 elements' signs were wrong too. For equal times the compounds' differed by 57%, with no sign wrong. With the phonons' own scattering they differed by 39%, with no sign wrong, in the 14 that gave a value. Most of the measurements are of films or were read off figures, and three doubtful ones were left out. Other studies of three of our worst misses, which we looked for only afterwards, differ from those used by up to tenfold and lie nearer to ours, so these figures may overstate our errors up to twofold."], "members": [{"member": "CaPd2Ge2 (I4/mmm)", "note": "In HSE06 the program warned of a possible lower state, with a gap or unpaired spins, though true metals can get that warning too. None was searched for. In r²SCAN its bands' parts of the mean Hall coefficient for equal paths nearly cancel, so unequal scattering could change even its sign.", "r²SCAN": 1.18, "PBEsol": 1.24, "LAK": 1.18, "HSE06": 1.15, "r²SCAN with spin–orbit coupling": 1.17}, {"member": "SrPd2Ge2 (I4/mmm)", "note": "In HSE06 the program warned of a possible lower state, with a gap or unpaired spins, though true metals can get that warning too. None was searched for. In r²SCAN its bands' parts of the mean Hall coefficient for equal paths nearly cancel, so unequal scattering could change even its sign.", "r²SCAN": 1.17, "PBEsol": 1.15, "LAK": 1.16, "HSE06": 1.19, "r²SCAN with spin–orbit coupling": 1.14}, {"member": "LaPd2Ge2 (I4/mmm)", "r²SCAN": 0.634, "PBEsol": 0.57, "LAK": 0.659, "HSE06": 0.724, "r²SCAN with spin–orbit coupling": 0.725}], "agreement": {"margin": 0.05, "all methods": {"on_each_member's_sign": {"agree": 3, "disagree": 0}, "on_each_pair's_order": {"agree": 2, "disagree": 0, "too_close_to_tell": 1}}, "PBEsol against r²SCAN": {"on_each_member's_sign": {"agree": 3, "disagree": 0}, "on_each_pair's_order": {"agree": 2, "disagree": 0, "too_close_to_tell": 1}, "mean_difference": -0.008, "mean_absolute_difference_as_percent_of_the_mean_size": 4.8, "mean_absolute_difference_in_changes_between_members_as_percent_of_their_mean_size": 22.7}, "LAK against r²SCAN": {"on_each_member's_sign": {"agree": 3, "disagree": 0}, "on_each_pair's_order": {"agree": 2, "disagree": 0, "too_close_to_tell": 1}, "mean_difference": 0.005, "mean_absolute_difference_as_percent_of_the_mean_size": 1.2, "mean_absolute_difference_in_changes_between_members_as_percent_of_their_mean_size": 6.4}, "HSE06 against r²SCAN": {"on_each_member's_sign": {"agree": 3, "disagree": 0}, "on_each_pair's_order": {"agree": 2, "disagree": 0, "too_close_to_tell": 1}, "mean_difference": 0.0267, "mean_absolute_difference_as_percent_of_the_mean_size": 4.7, "mean_absolute_difference_in_changes_between_members_as_percent_of_their_mean_size": 22.0}, "r²SCAN with spin–orbit coupling against r²SCAN": {"on_each_member's_sign": {"agree": 3, "disagree": 0}, "on_each_pair's_order": {"agree": 2, "disagree": 0, "too_close_to_tell": 1}, "mean_difference": 0.017, "mean_absolute_difference_as_percent_of_the_mean_size": 4.4, "mean_absolute_difference_in_changes_between_members_as_percent_of_their_mean_size": 22.2}}}, {"quantity": "the transverse magnetoresistance at 295 K, in 10 T and for a path of 10 nm, in %", "methods_and_checks": ["Plane-wave PAW DFT, on perfect crystals at zero pressure, some of which may really be disordered, or stable only at another pressure or temperature. The main method is r²SCAN. Every method takes the main one's 0 K lattice. The transport is semiclassical, and the scattering isn't calculated: all states are assumed to have equal paths. It's a mean over three axes at right angles, and has no lab check."], "members": [{"member": "CaPd2Ge2 (I4/mmm)", "note": "In HSE06 the program warned of a possible lower state, with a gap or unpaired spins, though true metals can get that warning too. None was searched for.", "r²SCAN": 1.2, "PBEsol": 1.2, "LAK": 1.2, "HSE06": 1.2, "r²SCAN with spin–orbit coupling": 1.1}, {"member": "SrPd2Ge2 (I4/mmm)", "note": "In HSE06 the program warned of a possible lower state, with a gap or unpaired spins, though true metals can get that warning too. None was searched for.", "r²SCAN": 1.3, "PBEsol": 1.4, "LAK": 1.3, "HSE06": 1.4, "r²SCAN with spin–orbit coupling": 1.2}, {"member": "LaPd2Ge2 (I4/mmm)", "r²SCAN": 0.72, "PBEsol": 0.74, "LAK": 0.69, "HSE06": 0.69, "r²SCAN with spin–orbit coupling": 0.64}], "agreement": {"margin": 0.01, "all methods": {"on_each_member's_sign": {"agree": 3, "disagree": 0}, "on_each_pair's_order": {"agree": 3, "disagree": 0}}, "PBEsol against r²SCAN": {"on_each_member's_sign": {"agree": 3, "disagree": 0}, "on_each_pair's_order": {"agree": 3, "disagree": 0}, "mean_difference": 0.04, "mean_absolute_difference_as_percent_of_the_mean_size": 3.7, "mean_absolute_difference_in_changes_between_members_as_percent_of_their_mean_size": 17.2}, "LAK against r²SCAN": {"on_each_member's_sign": {"agree": 3, "disagree": 0}, "on_each_pair's_order": {"agree": 3, "disagree": 0}, "mean_difference": -0.01, "mean_absolute_difference_as_percent_of_the_mean_size": 0.9, "mean_absolute_difference_in_changes_between_members_as_percent_of_their_mean_size": 5.2}, "HSE06 against r²SCAN": {"on_each_member's_sign": {"agree": 3, "disagree": 0}, "on_each_pair's_order": {"agree": 3, "disagree": 0}, "mean_difference": 0.0233, "mean_absolute_difference_as_percent_of_the_mean_size": 4.0, "mean_absolute_difference_in_changes_between_members_as_percent_of_their_mean_size": 22.4}, "r²SCAN with spin–orbit coupling against r²SCAN": {"on_each_member's_sign": {"agree": 3, "disagree": 0}, "on_each_pair's_order": {"agree": 3, "disagree": 0}, "mean_difference": -0.0933, "mean_absolute_difference_as_percent_of_the_mean_size": 8.7, "mean_absolute_difference_in_changes_between_members_as_percent_of_their_mean_size": 3.4}}}]}